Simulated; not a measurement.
{"formula": "SrCaFeO4", "space_group": "I4mm", "property": "lattice thermal conductivity", "of": {"temperature_K": 300}, "method": {"name": "harmonic phonons by finite displacements in r²SCAN+U", "program": "Our DFT code for the forces and phonopy 4.13 for the interpolation, with our own scripts for the force constants and sums", "known_error": "In our tests of r²SCAN, 11 of 136 crystals with a measured structure had an imaginary mode, and in 7 crystals whose lowest mode was at 20i to 73i cm⁻¹, VASP's lay within 9 cm⁻¹ of it."}, "notes": ["The electrons are smeared by 0.15 eV, which weakens any anomaly that comes from the Fermi surface.", "r²SCAN can invent an imaginary mode in a magnetic metal: in our test it gave a stable ferromagnet (hcp Co) a large one, in two programs.", "The k-points can move a metal's low modes far: in our tests a denser mesh raised one by half in one metal, and made a large imaginary one real in another.", "Wavevectors q are in the reciprocal axes of the conventional cell.", "The remaining notes are on the crystal's structure and ground state.", "r²SCAN+U can choose the wrong magnetic order, or give one to a crystal that really has none."], "caution": "Some of these results are doubtful; see the notes after them.", "structure": {"cell": {"a": 3.807, "c": 12.115}, "sites": [["Sr", "2a", 0, 0, 0], ["Ca", "2a", 0, 0, 0.2861], ["Fe", "2a", 0, 0, 0.6462], ["O", "2a", 0, 0, 0.4825], ["O", "2a", 0, 0, 0.8037], ["O", "4b", 0, 0.5, 0.1493]], "relaxed_in": "r²SCAN+U (U = 2.5 eV on Fe)", "starting_structure": "a calculated one from the Alexandria database"}, "values": {"conductivity_W_per_m_K": null}, "ground_state": {"method": "r²SCAN+U", "program": "our DFT code", "energy_above_hull_meV_per_atom": 26, "magnetic_order": "ferromagnetic"}, "notes_on_the_results": {"notes": ["No conductivity was calculated, since the Boltzmann equation needs every phonon to be real.", "The imaginary modes weren't calculated again with more k-points, although too few can make one where the bands are steep.", "There are imaginary modes at 2 of the 4 wavevectors that were calculated. The lowest calculated mode is 329i cm⁻¹ at q = (1/2, 1/2, 0). It has 100% of its kinetic energy on O, and moves the atoms mostly perpendicular to c. O moves furthest. So the crystal, as calculated, would distort at 0 K.", "The remaining notes are on the crystal's structure and ground state.", "The Fe ions lie on a symmetry axis and, by a rough count from the net moment, may have their d level partly filled, and no run started from a Jahn–Teller distortion that alternates from ion to ion. So r²SCAN+U could have missed a gap that needs such a distortion, or an order of the orbitals or charges.", "The crystal comes out as a metal with its U, which suits insulators: a U favours moments, and an order of charges or orbitals that would open a gap can be missed."]}, "run_times": {"this_property": ["Our DFT code, r²SCAN+U single point (7 atoms, 1,024 k-points, spin-polarised): 34 s on 4 vCPUs (AMD EPYC).", "Our DFT code, r²SCAN+U single point, 39 runs (spin-polarised): from 24 s (7 atoms, 1,024 k-points) to 78 s (14 atoms, 512 k-points) on 16 vCPUs (AMD EPYC), summing to 31 min.", "phonopy, phonon spectrum and thermal properties from given force constants (7 atoms): 1 s on 4 vCPUs (Intel Xeon).", "phonopy, phonon density of states from given force constants (7 atoms): 1 s on 4 vCPUs (Intel Xeon).", "Together these used 8.4 vCPU-hours."]}}